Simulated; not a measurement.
{"formula": "HfRh3B", "space_group": "Pm-3m", "property": "electron–phonon coupling and superconductivity", "method": {"name": "An attempt at harmonic phonons and their coupling to the electrons by linear response in r²SCAN, without spin–orbit coupling, and then at the isotropic Eliashberg equations, with an assumed μ* of 0.13, the conventional value (arXiv:cond-mat/9604124), which we take at the phonons' root mean square energy", "program": "dft", "known_error": "In our tests on 39 superconductors it gave 0.3 to 5.5 times the measured transition temperature, and typically 1.3 times, on 20 its λ was typically 1.5 times the value inferred from experiment, and a few metals that hardly superconduct, or don't, got transitions of up to 12 K. Those runs had passed the checks that this one failed."}, "notes": ["The DFT code relaxed the crystal again in r²SCAN, where its volume is the same. Linear response gave its harmonic phonons and their coupling to the electrons, on a mesh that stands for a supercell 12 Å wide. The electrons' smearing of 0.4 eV, with which the phonons were calculated, can hide a weak charge-density wave. For the sums over the Fermi surface, the phonons and their coupling were interpolated onto a much denser mesh."], "caution": "Some of these results are doubtful; see the notes after them.", "values": {"electron_phonon_coupling_lambda": null, "superconducting_temperature_K": null}, "structure": {"cell": {"a": 4.096}, "sites": [["Hf", "1a", 0, 0, 0], ["Rh", "3c", 0, 0.5, 0.5], ["B", "1b", 0.5, 0.5, 0.5]], "relaxed_in": "r²SCAN", "starting_structure": "a calculated one from the Materials Project"}, "ground_state": {"method": "r²SCAN", "program": "dft", "energy_above_hull_meV_per_atom": 43, "magnetic_order": "none"}, "notes_on_the_results": {"notes": ["No value is given. It is a semimetal or a poor metal, with a plasma energy of 0.5 eV in r²SCAN, whose few carriers depend too much on the functional and the mesh.", "The run's numbers follow all the same. They may be far off.", "Coupling: λ = 0.01, with 0.01 states per eV per atom at r²SCAN's Fermi level. The density of states is averaged over much less than 0.1 eV, and a mean over that range differs from it. The phonons that couple have a logarithmic mean of 12.5 meV and a root mean square of 20.4 meV, so λ⟨ω²⟩ = 3 meV². That product goes inversely as the mass of the atoms that move, so it weighs light atoms most, and compares the strength of scattering only between crystals of like masses. The highest phonon is 87.1 meV.", "Phonons under 10.5 meV give half of λ. By wavevector, under 1% of the zone gives half. The three lowest of the 15 branches give 13%. By the atoms that move, Hf gives 0.00, Rh gives 0.01 and B gives 0.00.", "Transition: the isotropic Eliashberg equations give none down to 0.1 K with an assumed repulsion of μ* = 0.13, or even 0.10.", "The coupling makes the electrons 1 + λ = 1.01 times as heavy, and with that their heat capacity over the temperature is γ = 0.10 mJ/(mol K²) per formula unit. The bands alone give a plasma energy of E = 0.5 eV and a Fermi speed of v = 0.37 × 10⁶ m/s, in the mean over directions. With no isotropic transition, no gap, penetration depth or coherence length is given.", "With an eighth of the points on the mesh for the Fermi surface, λ comes out 5% higher. That is usually mostly the coarser mesh's own error, and no error bar. The full mesh's density of states is within 3% of the converged one. The phonons' own mesh wasn't refined. The phonons were calculated directly at none of the wavevectors that would double the primitive cell, so an instability there could be missed.", "The remaining notes are on the crystal's structure and ground state.", "The ground state's bands, in r²SCAN, touch or overlap only slightly, and that functional can close a real gap."]}, "run_times": {"this_property": ["r²SCAN single point, 2 runs (5 atoms): 4 s (1,372 k-points) and 6 s (128 k-points) on 4 vCPUs.", "r²SCAN relaxation (5 atoms, 9×9×9 k-mesh, 3 steps): 10 s on 4 vCPUs (Intel Xeon).", "r²SCAN DFPT electron–phonon coupling with its ground state, Boltzmann resistivity and Eliashberg equations (5 atoms, 9×9×9 k-mesh, 3×3×3 q-mesh, 24×24×24 fine k- and q-mesh): 26 min on 16 vCPUs (AMD EPYC).", "Together these used 7.0 vCPU-hours."]}}